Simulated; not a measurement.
{"formula": "NiPdTe3", "space_group": "Cmc2_1", "property": "band gap", "method": {"name": "HSE06, without phonons or spin–orbit coupling", "program": "dft", "known_error": "In our tests HSE06 closed several narrow gaps, of up to 0.3 eV, and an optical one of 0.75 eV. A zero can also be false where the real crystal has a lower symmetry."}, "notes": ["The calculation keeps the crystal's symmetry, so it could miss a gap that needs orbitals or charges to order, or atoms to pair."], "values": {"band_gap_eV": 0.0, "band_gap_with_spin_orbit_eV": null}, "structure": {"cell": {"a": 3.958, "b": 20.656, "c": 5.528}, "sites": [["Ni", "4a", 0, 0.1743, 0], ["Pd", "4a", 0, 0.4843, 0.0062], ["Te", "4a", 0, 0.0589, 0.8009], ["Te", "4a", 0, 0.2866, 0.2195], ["Te", "4a", 0, 0.3696, 0.7663]], "relaxed_in": "r²SCAN", "starting_structure": "a calculated one from the Alexandria database"}, "ground_state": {"method": "r²SCAN", "program": "dft", "energy_above_hull_meV_per_atom": 46, "band_gap_eV": 0.0, "band_gap_with_spin_orbit_eV": 0.0, "magnetic_order": "none"}, "notes_on_the_results": {"notes": ["HSE06 with spin–orbit coupling wasn't run, since so plain a metal would have no gap with it either."]}, "run_times": {"this_property": ["HSE06 single point with band energies (10 atoms, 100 k-points, bands at 11 k-points): 64 s on 16 vCPUs (AMD EPYC).", "HSE06 single point (10 atoms, 100 k-points): 37 s on 16 vCPUs (AMD EPYC).", "Together these used 27 vCPU-minutes."]}}